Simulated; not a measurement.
{"formula": "MnPt", "space_group": "P4/mmm", "property": "dilute substitutional solute", "of": {"solute": "Al"}, "method": {"name": "r²SCAN supercell, relaxed in a fixed cell and corrected for its strain", "program": "dft", "known_error": "In pure non-magnetic metals, plain r²SCAN missed 22 measured heats of solution by 0.13 eV on average and up to 0.5, 32 changes of volume by 0.6 Å³ and up to 3.8, with transition metals' the worst, and 18 bindings with a vacancy by 0.07 eV and up to 0.2, and all three heats at saturation were 0.3 to 0.7 eV too high; no compound was checked; no magnet was checked in this functional."}, "notes": ["One atom of Al took the place of one of Mn or Pt in an antiferromagnetic supercell of 48 atoms that repeats every 9.3 Å, and the atoms were relaxed in the fixed cell. Each of two unlike sites was calculated.", "No site between the atoms was calculated. Each relaxation kept its starting symmetry, so a lower form with less would have been missed. Zero-point motion and the entropy of vibrations are left out.", "The values leave out spin–orbit coupling.", "The remaining notes are on the crystal's structure and ground state.", "r²SCAN can give a metal moments that are too large, or that the real one lacks, and can choose the wrong order.", "r²SCAN's large moments on Mn made several metals' volumes over 5% too large in our tests."], "structure": {"cell": {"a": 2.834, "c": 3.659}, "sites": [["Mn", "1a", 0, 0, 0], ["Pt", "1d", 0.5, 0.5, 0.5]], "relaxed_in": "r²SCAN", "starting_structure": "a measured one from the Crystallography Open Database"}, "values": {"replaces": "Mn", "heat_of_solution_from_its_element_eV": -1.61, "chemical_potential_of_the_replaced_atom_for_that_heat_from_its_element_eV": -1.23, "heat_of_solution_at_saturation_eV": 0.33, "change_of_volume_Å3_per_solute_atom": -0.1}, "ground_state": {"method": "r²SCAN", "program": "dft", "energy_above_hull_meV_per_atom": 0, "magnetic_order": "antiferromagnetic"}, "notes_on_the_results": {"notes": ["Its heat of solution on Mn is −1.61 eV, counted from fcc Al (space group Fm-3m), so dissolving it gives off heat. That is for the growth of the host that favours the solute most, with a chemical potential, counted from the element at 0 K, of −1.23 eV for Mn, in equilibrium with solid Mn₃Pt₅ (structure by analogy). It would be 0.40 eV on Pt, in the growth that favours each. At saturation the heat on Mn is 0.33 eV, with chemical potentials, counted from the elements at 0 K, of −0.97 eV for Al and −0.27 eV for Mn, in equilibrium with solid PtAl from the Materials Project. The higher that is, the less dissolves.", "Relaxing moves the nearest atoms: 8 Pt by 0.03 Å inwards on average; 4 Mn by 0.05 Å outwards on average. By the cell's stress and the host's bulk modulus, each atom of Al would hardly change the crystal's volume, by −0.1 Å³. The Al has next to no moment."]}, "run_times": {"this_property": ["Choice of a supercell: 3 s on 16 vCPUs (Intel Xeon).", "r²SCAN single point, 3 runs (4 atoms, 2,592 k-points, spin-polarised): 36 to 39 s each on 4 vCPUs (AMD EPYC), summing to 1.9 min.", "r²SCAN single point, 2 runs (48 atoms, 216 k-points, spin-polarised): 5.0 to 6.0 min each on 16 vCPUs (AMD EPYC).", "r²SCAN relaxation in a fixed cell, 4 runs (48 atoms, 3×3×3 k-mesh, spin-polarised, 4 steps): 75 to 84 s each on 16 vCPUs (AMD EPYC), summing to 5.2 min.", "Together these used 4.5 vCPU-hours.", "Its runs, timed or not, include those on the perfect crystal, but not any shared ones behind its elements' energies and its competing phases."]}}